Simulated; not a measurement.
{"material": "amorphous Sb₄₉Ge₁₇Te₃₄", "family": "selector and phase-change alloys", "design": {"base": "Sb", "second": "Te", "second_percent": 34, "third": "Ge", "third_percent": 17, "fourth": null, "fourth_percent": 0}, "nominal_atomic_percent": {"Ge": 17.0, "Sb": 49.0, "Te": 34.0}, "method": "One cell of this glass, which learned potentials quenched from the melt and DFT then relaxed. One cell's values scatter about the glass's. The melts were cooled under a load, which was chosen to bring six trial glasses near their measured densities. So fast a quench leaves more disorder than a real glass has, and the composition may really crystallise or unmix. The cells were relaxed in r²SCAN+rVV10 at one k-point, without spin, first by VASP and then more tightly by our DFT code, which moved this cell's atoms by up to 0.04 Å. The density, the neighbours, the spectrum and HSE06's levels are our DFT code's, of the cells as it left them. The moduli, the formation energy and any dielectric constant are VASP's, of the cells as VASP had left them. A cell counts as relaxed if no force is over 0.15 eV/Å. A learned potential proposes how the ions follow a strain or a field, and directions in which it slides are pinned. That can leave one cell's modulus a fifth too high. The moduli are Voigt's averages, an upper bound. Neighbours are counted within 0.4 Å of the sum of their covalent radii but not across four-membered rings, and their means are over the atoms. The mean bond length averages each kind of bond's median. The formation energy is from the elements' crystals and molecules, whose runs had their own cutoff and k-meshes, with no correction. The electrons' responses are plain r²SCAN's. The spectrum is our DFT code's, of independent electrons on a 2×2×2 mesh, with the empty bands raised by HSE06's shift. Tauc's line is fitted where α is 100,000 to 400,000 per cm. The index is at 1550 nm, from that spectrum alone. The index leaves out the defects' absorption, below the Tauc gap or under 0.25 eV in r²SCAN. A nearly gapless cell's index can be a fifth from the others'. In plain r²SCAN this cell's gap is 0.28 eV at Γ, but 0.05 eV on the spectrum's mesh, so a gap at Γ overstates its band gap.", "check_against_measurements": {"summary": "Against measurements on chalcogenide films and glasses, this method's mean error, and its root-mean-square error in a change, were: density 3% low and 4% (32 cases, and 1 with no value); Young's modulus 14% low and 20% (32 cases); index 7% high and 11% (18 cases); dielectric constant κ 4% high and 24% (8 cases, and 2 with no value); Tauc gap 22% low and 29% (27 cases). Over amorphous materials of all sorts, they were 1% high and 2% for 50 bond lengths, and 1% high and 13% for 53 coordination numbers. Between like materials the Tauc gap did no better than predicting no change. There were too few cases to judge dielectric constant κ. No formation energy or thermal conductivity was compared. The check didn't have our DFT code's relaxation, spectra and levels, so the errors with those are untested.", "properties": {"density": {"bar": "met", "least_change_taken_as_resolved": "10%"}, "Young's modulus": {"bar": "missed, with an error in a change of 20%, against a bar of 13% and 44% for predicting no change", "least_change_taken_as_resolved": "22%"}, "refractive index": {"bar": "missed, with an error in a change of 11%, against a bar of 3.5% and 22% for predicting no change", "least_change_taken_as_resolved": "13%"}, "mean bond length": {"bar": "missed, with an error in a change of 2.7% among films, against a bar of 2% and 22% for predicting no change", "least_change_taken_as_resolved": "4%"}, "mean coordination number": {"bar": "missed, with an error in a change of 13% (15% among films), against a bar of 10% and 69% for predicting no change", "least_change_taken_as_resolved": "17%"}}, "failed": {"Tauc gap, between like materials": "an error in a change of 29%, against a bar of 9% and 24% for predicting no change"}}, "atoms_in_the_cell": {"Ge": 17, "Sb": 48, "Te": 33}, "density_g_per_cm3": 5.898, "youngs_modulus_gpa": null, "mean_coordination": 2.959, "mean_bond_length_angstrom": 2.808, "formation_energy_ev_per_atom": 0.076, "refractive_index": 5.634, "tauc_gap_ev": 0.317, "bulk_modulus_gpa": null, "shear_modulus_gpa": null, "hse06_gap_between_levels_at_gamma_ev": 0.387, "failures": ["It gave no response to a field. As VASP had left it, its gap in r²SCAN is under 0.25 eV, which is too narrow for a finite field."], "structure_from_the_learned_potential": {"cubic_cell_side_angstrom": 14.577, "positions_angstrom": {"Ge": [[13.163, 4.455, 14.409], [0.97, 4.151, 3.975], [6.928, 2.944, 5.267], [10.689, 4.422, 8.68], [10.784, 12.391, 5.212], [2.19, 4.828, 12.873], [2.537, 6.495, 4.943], [10.567, 9.956, 5.092], [7.309, 10.947, 14.216], [5.246, 4.673, 4.802], [0.711, 7.925, 11.063], [4.303, 9.74, 12.443], [2.602, 2.691, 7.198], [3.391, 12.795, 9.868], [1.293, 13.319, 8.679], [2.653, 0.282, 7.341], [2.19, 6.596, 9.435]], "Sb": [[4.749, 3.974, 13.218], [13.518, 1.068, 5.676], [14.324, 11.526, 3.103], [9.5, 0.097, 7.922], [12.697, 6.767, 3.146], [6.492, 8.35, 4.553], [12.744, 12.06, 11.299], [9.447, 2.676, 14.048], [0.501, 11.802, 6.61], [14.352, 13.261, 13.753], [2.835, 10.046, 6.338], [11.999, 2.939, 12.595], [3.288, 14.206, 12.196], [11.149, 10.944, 9.086], [0.688, 0.962, 12.191], [9.39, 0.727, 2.823], [10.663, 5.187, 11.444], [5.495, 0.952, 4.281], [4.606, 2.021, 11.093], [11.916, 13.165, 7.455], [13.671, 5.031, 5.78], [9.571, 8.525, 7.169], [9.21, 3.375, 3.991], [4.363, 3.846, 8.817], [4.743, 10.649, 2.649], [9.849, 6.856, 2.842], [0.713, 10.569, 10.706], [7.644, 4.251, 1.564], [6.575, 1.562, 1.652], [12.264, 13.571, 3.414], [14.164, 2.066, 2.985], [7.428, 1.299, 10.838], [6.909, 2.663, 7.902], [6.036, 8.535, 9.052], [7.297, 7.035, 12.654], [4.645, 12.025, 5.253], [8.543, 6.481, 5.418], [10.787, 12.27, 1.179], [7.94, 0.249, 13.498], [13.783, 14.452, 9.906], [12.983, 7.132, 14.358], [14.575, 2.928, 7.676], [3.622, 10.157, 9.756], [8.01, 3.957, 11.868], [10.073, 13.491, 11.895], [3.271, 2.918, 4.64], [0.969, 3.365, 0.162], [3.747, 12.69, 0.73]], "Te": [[10.607, 1.335, 10.213], [13.898, 9.801, 8.356], [1.809, 7.393, 13.41], [6.341, 8.61, 0.313], [11.726, 6.744, 7.788], [9.179, 9.593, 2.901], [4.925, 6.701, 11.054], [9.762, 10.703, 13.335], [1.245, 13.893, 1.599], [11.867, 14.557, 14.387], [8.077, 5.131, 8.593], [0.835, 6.942, 6.969], [13.028, 10.596, 0.755], [1.942, 14.137, 4.916], [1.486, 5.571, 1.875], [8.448, 13.627, 4.915], [6.862, 10.493, 6.493], [5.02, 13.982, 8.129], [10.169, 6.514, 14.085], [2.204, 8.926, 3.729], [12.732, 7.564, 11.492], [12.071, 3.822, 2.15], [7.088, 12.334, 1.828], [3.875, 1.988, 0.48], [5.448, 5.857, 2.518], [8.241, 8.972, 10.813], [13.043, 9.257, 4.715], [8.509, 12.412, 9.622], [11.025, 2.542, 6.431], [2.16, 10.989, 13.674], [1.164, 4.326, 10.524], [5.896, 11.993, 12.334], [4.826, 6.71, 6.465]]}}, "structure_relaxed_by_dft": {"cubic_cell_side_angstrom": 14.703, "positions_angstrom": {"Ge": [[13.19, 4.606, 14.522], [0.893, 4.045, 3.978], [6.861, 2.874, 5.219], [11.027, 4.102, 8.66], [10.747, 12.492, 5.288], [2.063, 4.876, 12.977], [2.61, 6.688, 4.731], [10.575, 10.046, 5.148], [7.356, 11.135, 14.363], [5.253, 4.708, 4.769], [0.822, 8.103, 11.313], [4.441, 10.04, 12.516], [2.709, 2.566, 7.297], [3.44, 13.061, 10.025], [1.405, 13.537, 8.705], [2.911, 0.154, 7.282], [2.272, 6.858, 9.601]], "Sb": [[4.645, 4.125, 13.344], [13.736, 1.078, 5.773], [14.343, 11.603, 3.217], [9.656, 14.663, 8.129], [12.934, 6.936, 3.389], [6.63, 8.44, 4.532], [12.874, 12.399, 11.175], [9.49, 2.798, 14.163], [0.637, 11.888, 6.747], [14.431, 13.346, 13.832], [2.957, 10.176, 6.528], [11.98, 3.131, 12.675], [3.261, 14.575, 12.311], [11.27, 10.929, 9.246], [0.604, 1.017, 12.28], [9.298, 0.723, 2.882], [10.575, 5.275, 11.412], [5.385, 0.957, 4.079], [4.722, 2.116, 11.21], [11.996, 13.116, 7.543], [13.707, 5.213, 5.76], [9.677, 8.48, 7.194], [9.187, 3.368, 4.033], [4.524, 3.799, 8.811], [4.75, 10.82, 2.731], [10.084, 6.846, 3.01], [0.798, 10.758, 10.888], [7.748, 4.258, 1.618], [6.579, 1.578, 1.512], [12.333, 13.678, 3.549], [14.166, 2.021, 2.95], [7.571, 1.325, 11.02], [6.895, 2.351, 7.828], [5.951, 8.597, 9.119], [7.173, 7.121, 12.846], [4.787, 12.145, 5.359], [8.582, 6.502, 5.458], [10.901, 12.526, 1.309], [8.069, 0.272, 13.706], [14.044, 0.171, 9.754], [12.954, 7.276, 14.297], [0.092, 2.845, 7.789], [3.605, 10.418, 9.807], [8.014, 4.021, 11.969], [10.238, 13.448, 12.135], [3.245, 2.966, 4.707], [0.812, 3.415, 0.127], [3.683, 12.848, 0.882]], "Te": [[10.762, 1.239, 10.381], [14.189, 9.875, 8.547], [1.723, 7.395, 13.707], [6.182, 8.817, 0.205], [11.87, 6.648, 7.763], [9.35, 9.547, 2.867], [4.787, 6.813, 11.063], [9.802, 10.751, 13.516], [1.123, 14.025, 1.594], [11.996, 0.01, 14.456], [8.375, 4.661, 8.518], [0.97, 6.905, 6.864], [13.021, 10.72, 0.869], [2.298, 14.033, 4.876], [1.5, 5.515, 1.94], [8.437, 13.768, 5.019], [7.051, 10.439, 6.556], [5.234, 13.995, 8.265], [10.119, 6.641, 13.96], [2.183, 9.222, 3.836], [12.925, 7.652, 11.511], [12.17, 3.982, 2.218], [7.161, 12.382, 1.934], [3.85, 2.197, 0.502], [5.503, 5.832, 2.457], [8.117, 8.951, 10.894], [13.117, 9.414, 4.964], [8.706, 12.38, 9.798], [11.17, 2.292, 6.396], [2.323, 10.947, 14.0], [1.286, 4.509, 10.522], [5.931, 12.315, 12.55], [4.859, 6.76, 6.379]]}}, "structure_as_vasp_had_left_it": {"cubic_cell_side_angstrom": 14.71, "positions_angstrom": {"Ge": [[13.197, 4.602, 14.534], [0.884, 4.03, 3.982], [6.869, 2.871, 5.226], [11.025, 4.112, 8.671], [10.751, 12.492, 5.285], [2.061, 4.882, 12.986], [2.628, 6.695, 4.713], [10.578, 10.043, 5.14], [7.353, 11.144, 14.372], [5.265, 4.715, 4.777], [0.822, 8.113, 11.324], [4.445, 10.049, 12.509], [2.709, 2.568, 7.311], [3.452, 13.069, 10.039], [1.408, 13.543, 8.717], [2.915, 0.153, 7.289], [2.267, 6.863, 9.606]], "Sb": [[4.654, 4.146, 13.348], [13.744, 1.062, 5.777], [14.359, 11.599, 3.205], [9.651, 14.671, 8.127], [12.944, 6.935, 3.372], [6.631, 8.436, 4.532], [12.889, 12.405, 11.173], [9.486, 2.807, 14.172], [0.625, 11.898, 6.746], [14.427, 13.335, 13.832], [2.949, 10.177, 6.546], [11.981, 3.133, 12.676], [3.271, 14.586, 12.336], [11.277, 10.914, 9.252], [0.606, 1.017, 12.3], [9.313, 0.722, 2.879], [10.584, 5.295, 11.417], [5.381, 0.953, 4.088], [4.725, 2.126, 11.218], [11.998, 13.115, 7.549], [13.703, 5.213, 5.754], [9.68, 8.488, 7.202], [9.205, 3.369, 4.045], [4.525, 3.817, 8.819], [4.745, 10.8, 2.741], [10.089, 6.834, 3.007], [0.801, 10.772, 10.884], [7.759, 4.266, 1.621], [6.584, 1.581, 1.515], [12.347, 13.682, 3.548], [14.175, 1.998, 2.943], [7.582, 1.335, 11.019], [6.896, 2.354, 7.842], [5.961, 8.606, 9.106], [7.184, 7.124, 12.849], [4.79, 12.145, 5.37], [8.587, 6.493, 5.468], [10.9, 12.528, 1.305], [8.067, 0.271, 13.711], [14.058, 0.195, 9.754], [12.974, 7.28, 14.322], [0.086, 2.843, 7.806], [3.613, 10.421, 9.778], [8.014, 4.04, 11.97], [10.24, 13.449, 12.141], [3.247, 2.974, 4.715], [0.816, 3.401, 0.126], [3.702, 12.853, 0.898]], "Te": [[10.768, 1.239, 10.386], [14.194, 9.868, 8.544], [1.715, 7.406, 13.727], [6.15, 8.827, 0.186], [11.882, 6.655, 7.771], [9.351, 9.539, 2.857], [4.786, 6.821, 11.065], [9.802, 10.749, 13.523], [1.122, 14.013, 1.596], [11.995, 0.012, 14.457], [8.372, 4.679, 8.525], [0.98, 6.887, 6.855], [13.024, 10.721, 0.852], [2.288, 14.044, 4.879], [1.496, 5.512, 1.948], [8.441, 13.776, 5.021], [7.06, 10.446, 6.567], [5.246, 14.007, 8.271], [10.125, 6.654, 13.978], [2.181, 9.232, 3.826], [12.927, 7.672, 11.531], [12.173, 3.97, 2.226], [7.164, 12.388, 1.939], [3.858, 2.207, 0.504], [5.517, 5.858, 2.467], [8.124, 8.97, 10.9], [13.122, 9.411, 4.957], [8.71, 12.376, 9.799], [11.172, 2.289, 6.404], [2.327, 10.975, 13.987], [1.268, 4.513, 10.532], [5.933, 12.33, 12.553], [4.868, 6.766, 6.397]]}}, "notes_on_the_results": {"why_null": "Values of youngs_modulus_gpa, bulk_modulus_gpa and shear_modulus_gpa that aren't known to be sound are left out."}, "run_times": ["melt and quench on a learned NEP in LAMMPS, and an anneal on PET-MAD-S 1.6, 6 runs (98 to 102 atoms): 946 to 1,242 s each on 4 vCPUs (AMD EPYC, Intel Xeon).", "r²SCAN+rVV10 relaxation in our DFT code, 5 runs (98 to 102 atoms): 65 to 108 s each on 8 vCPUs (AMD EPYC).", "r²SCAN optical spectrum and HSE06 levels in our DFT code, 5 runs (98 to 102 atoms): 144 to 219 s each on 16 vCPUs (AMD EPYC, Intel Xeon)."]}